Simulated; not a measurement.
{"property": "adsorption energy", "adsorbate": "TiCl4", "adsorbate_name": "titanium tetrachloride", "adsorbate_formula": "Cl4Ti", "surface": "bare θ-TaN(0001), ending in Ta", "series": ["Adsorption of the compounds MCl4 on bare θ-TaN(0001), ending in Ta, changing the central atom M", "Adsorption of TiCl4 on the bare close-packed faces of TiN, TaN and WC, changing the compound"], "definition": "The energy of the slab with one adsorbate, less those of the relaxed clean slab and the free adsorbate, so that a negative one means binding. It has no zero-point, thermal or spin–orbit term.", "method": "Plane-wave PAW DFT, with a dipole correction and Gaussian smearing of 0.2 eV, extrapolated to none. r²SCAN+rVV10 relaxed the slabs at a cutoff of 570 eV with a shifted 2×2 mesh, and their energies are single points with a shifted 3×3 mesh. rev-vdW-DF2 and vdW-DF2 each relaxed the lowest structure and its references again, with no search of its own (so a looser form may be lower in it) and with the slab scaled to its own lattice, at 510 eV (570 for vdW-DF2). The free adsorbate is in a box, at Γ with 0.01 eV of smearing. The DFT code's cutoffs are the middle of a smooth edge, and its single points have its search for lower electronic states. Its runs with the adsorbate are spin-polarised, with a free moment.", "slab": "The slab was cut from the bulk crystal, with 7 atomic layers, and Ta outermost on both sides. The lowest 3 are held at the bulk's places. Its cell has 48 Ta and 36 N, and one adsorbate on one side, which is 1.12 per nm².", "search": "The learned potential PET-MAD with D3 and another learned potential proposed poses from 208 starts and 48 further moves. DFT took a few steps in 14 trials, and went on to relax 5. The search was for the whole molecule, and didn't look for its reactions, whose products may lie much lower. Starts were put in contact, so a barrier may lie between the gas and a structure here.", "known_errors": "Against 5 measured energies of small molecules on RuO₂, IrO₂ and TiN, r²SCAN+rVV10 failed our check. It missed them by 0.47 eV on average (41% of their mean), mostly binding too strongly. The other methods' errors in the energies were 31% in rev-vdW-DF2, 17% in vdW-DF2 and 36% in RPBE. None of those adsorbates had Cl or Ti. Against the RPA on its own structures, on Cu, Ru, Mo and TiN, r²SCAN+rVV10 bound molecules more strongly by 0.42 eV on average (44%, in 38 cases), and atoms and radicals by 0.45 eV (12%, in 17). rev-vdW-DF2 did so by 21% and 13%. In 70 random cases, two searches that were at least as thorough as this one differed by over 0.05 eV in five (by up to 1.2 eV, or about 50%), and in a sixth only one of them found a minimum with the molecule whole. So a lower structure is missed in a few per cent or more. In 25 cases, 1.3 to 2 times the area moved the energy by 0.02 eV on average (1%), and 0.19 at most. On ten metallic faces two more held layers moved CO's and O's energies by 0.06 eV on average (2%), and by 0.13 at most.", "notes": ["θ-TaN has the structure of WC, and isn't the usual hexagonal phase, ε. Barrier films are mostly cubic or amorphous.", "The energies here count from a higher, metastable form."], "doubts": ["Some of these results are doubtful; see the notes after them."], "adsorption_energy_eV": {"r²SCAN+rVV10": -4.5, "rev-vdW-DF2": -3.87, "vdW-DF2": null}, "why_null": {"vdW-DF2": "It didn't keep this form in that functional. It is split into Cl2Ti (bonded to the surface's Ta) and 2 × Cl (bonded to the surface's Ta). Within the adsorbate 2 Ti–Cl bonds opened."}, "agreement": "The 2 functionals agree on the sign. They span 0.63 eV, or 14% of r²SCAN+rVV10's value.", "lower_product_from_another_start": {"about": "So in r²SCAN+rVV10 the whole adsorbate is at best metastable. The barrier to this wasn't calculated and may be high, and other products may lie lower.", "spin": "Unlike the main structure, this one was calculated without spin, and wasn't tested for a magnetic state.", "binding": "It is split into Cl2Ti (bonded to the surface's Ta) and 2 × Cl (bonded to the surface's Ta). Within the adsorbate 2 Ti–Cl bonds opened.", "energy_from_the_same_zero_eV": {"r²SCAN+rVV10": -5.58, "rev-vdW-DF2": -4.93, "vdW-DF2": -3.35}}, "in_r²SCAN+rVV10": {"geometry": {"about": "A bond here is a distance within 0.4 Å of the sum of two covalent radii, or 0.3 Å with H.", "binding": "Its Ti is bonded to 3 Ta of the surface; 3 of its Cl are each bonded to 3 Ta of the surface.", "bonds_to_the_surface": {"adsorbate Ti (which had bonds to 4 Cl) to surface Ta (which had 3 N among its neighbours)": {"ang": [2.65, 3.11, 3.12], "bond_index_ICOBI": [0.55, 0.34, 0.34]}, "adsorbate Cl (which had bonds to 1 Ti) to surface Ta (which had 3 N among its neighbours)": {"ang": [2.53, 2.55, 2.55, 2.59, 2.59, 2.62, 2.62, 2.71, 2.73], "bond_index_ICOBI": [0.36, 0.38, 0.38, 0.34, 0.34, 0.33, 0.33, 0.24, 0.23]}}, "height_of_its_lowest_Cl_over_the_outermost_Ta_ang": 1.9, "its_most_changed_bonds_free_and_adsorbed_ang": {"Ti–Cl": [[2.172, 2.574], [2.172, 2.564], [2.172, 2.436], [2.172, 2.257]]}, "largest_move_in_the_slab_but_for_H_ang": {"Ta": 0.1}, "shortest_distance_to_its_periodic_images_ang": 5.98}, "parts_of_the_energy_eV": {"straining_the_slab": 0.21, "straining_the_adsorbate": 3.05, "between_its_periodic_images_without_the_slab": -0.01, "joining_the_two_in_those_shapes": -7.75}, "rVV10's_term_within_the_whole_eV": -0.76, "bader_charges_e": {"net_on_the_adsorbate's_atoms": -1.49, "at_its_closest_bonds_before_and_after": {"adsorbate Ti (which had bonds to 4 Cl)": [2.03, 1.4], "adsorbate Cl (which had bonds to 1 Ti)": [-0.51, -0.78], "surface Ta (which had 3 N among its neighbours)": [0.79, 0.94]}}, "dipole_of_the_free_adsorbate_debye": 0.0, "work_function_clean_and_covered_eV": [5.23, 5.25], "d_band_centre_of_the_clean_site_from_the_fermi_level_eV": {"Ta": 1.42}, "moments_muB": {"free_adsorbate": 0.0, "clean_slab": 0.0, "slab_with_the_adsorbate": 2.17, "of_which_on_the_adsorbate_by_hirshfeld": 0.93, "largest_on_an_atom_of_the_slab": {"Ta": 0.12}}, "vibrations": {"about": "Harmonic and unscaled. The slab is fixed but for atoms bonded to the adsorbate (unless 6.5 or more times as heavy as their partner), so some modes are partly the slab's. The zero-point change is with all of it fixed. The adsorbed list has only modes with over 12% of their kinetic energy on the adsorbate. Modes against the surface are rough, and those under 100 cm⁻¹ aren't listed.", "free_per_cm": [505, 502, 502, 384, 133, 133, 133, 113, 113], "adsorbed_per_cm": [424, 290, 263, 261, 247, 225, 210, 198, 196, 193, 187, 186, 176, 164, 161, 159, 154, 152, 148, 145, 143, 141, 133, 128, 119, 115], "change_of_zero_point_energy_on_adsorption_eV": 0.02}, "structure": {"about": "In Å, from the slab's nearest atom, with z along the outward normal.", "cell_ang": [[10.15, 0.0, 0.0], [-5.075, 8.79, 0.0], [0.0, 0.0, 30.0]], "adsorbate": ["Ti -4.05 -0.02 2.36", "Cl -6.05 -1.59 2.03", "Cl -4.02 -0.01 4.62", "Cl -6.04 1.58 2.03", "Cl -1.66 0.00 1.91"], "nearest_atoms_of_the_slab": ["Ta 0.00 0.00 0.00", "Ta -5.18 -2.94 0.05", "Ta -5.18 2.94 0.05", "Ta -2.62 1.49 0.03", "Ta -2.62 -1.49 0.03", "Ta -7.73 1.50 0.03", "Ta -7.73 -1.50 0.03", "Ta -5.22 0.00 -0.02", "N -1.78 0.00 -1.42", "N -6.87 2.94 -1.44", "N -6.87 -2.94 -1.44", "Ta -0.08 -2.96 0.00", "Ta -0.08 2.96 0.00", "N -4.33 1.46 -1.43", "N -4.33 -1.46 -1.43", "Ta -7.72 -4.46 0.00", "Ta -7.72 4.46 0.00"]}}, "as_the_other_functionals_relaxed_it": {"rev-vdW-DF2": {"lattice_longer_by_percent": 0.3, "bond_from_its_Ti_to_Ta_ang": 2.65}}, "orbital_levels_from_the_vacuum_eV": {"about": "An empty level within 1.2 eV of the vacuum is left out.", "r²SCAN+rVV10": {"free_adsorbate": {"highest_filled": -8.6, "lowest_empty": -4.53}}}, "notes_on_the_results": {"doubts": ["It counts as whole, but has 2 Ti–Cl bonds stretched by over 18%, and so has gone part of the way to a reaction."]}, "runs_below": "They are those on the slab with its adsorbate, and any that ran out of memory. The references' had like inputs, and are left out with their warnings. The first steps were stopped after six on purpose, which the DFT code can call a failure.", "run_times": ["relaxations with a learned potential, and not DFT (89 atoms): 13 s on one shared H100.", "search for poses with the learned potential PET-MAD-S 1.6.0 and D3 (89 atoms): 1,197 s on 16 vCPUs (AMD EPYC).", "r²SCAN+rVV10 first steps from several poses in the DFT code, 5 runs (89 atoms): 373 to 1,433 s each on 8 vCPUs (AMD EPYC, Intel Xeon).", "r²SCAN+rVV10 relaxation, 3 runs (89 atoms): 155 to 424 s each on 8 vCPUs (AMD EPYC).", "r²SCAN+rVV10 forces at displaced structures, for vibrations, in the DFT code (89 atoms): 10,473 s on 8 vCPUs (Intel Xeon).", "r²SCAN+rVV10 single point (89 atoms): 3,120 s on 16 vCPUs (AMD EPYC).", "run in the DFT code that needed more memory, 4 runs: 178 to 1,308 s each on 8 vCPUs (AMD EPYC, Intel Xeon).", "r²SCAN+rVV10 relaxation (89 atoms): 785 s on 16 vCPUs (Intel Xeon).", "run in the DFT code that needed more memory, 2 runs: 3,099 to 3,687 s each on 16 vCPUs (AMD EPYC, Intel Xeon).", "r²SCAN+rVV10 single point (89 atoms): 2,594 s on 32 vCPUs (Intel Xeon).", "r²SCAN+rVV10 single point (89 atoms): 679 s on 8 vCPUs (AMD EPYC).", "rev-vdW-DF2 relaxation, 2 runs (89 atoms): 195 to 886 s each on 8 vCPUs (AMD EPYC, Intel Xeon).", "rev-vdW-DF2 single point (89 atoms): 696 s on 16 vCPUs (Intel Xeon).", "vdW-DF2 relaxation (89 atoms): 1,270 s on 16 vCPUs (Intel Xeon).", "vdW-DF2 single point, 2 runs (89 atoms): 229 to 247 s each on 8 vCPUs (Intel Xeon).", "rev-vdW-DF2 single point (89 atoms): 498 s on 8 vCPUs (Intel Xeon).", "vdW-DF2 relaxation (89 atoms): 825 s on 8 vCPUs (Intel Xeon).", "r²SCAN+rVV10 forces at displaced structures, for vibrations, in the DFT code (89 atoms): 9,504 s on 16 vCPUs (AMD EPYC)."]}